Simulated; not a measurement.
{"formula": "SrZnOSe", "space_group": "P2_12_12_1", "property": "electric field gradients and quadrupole couplings", "method": {"name": "r²SCAN", "program": "dft", "known_error": "In our tests on 74 crystals, 83 quadrupole couplings of various elements lay typically 10% from the measured ones, and within 25% four times in five, though small ones can be far off."}, "notes": ["The gradients are for atoms at rest. Vzz is the tensor's principal value of largest size. A coupling is the size of eQVzz/h, for the isotope's tabulated quadrupole moment Q (Stone, IAEA, INDC(NDS)-0833, 2021).", "The remaining notes are on the crystal's structure and ground state.", "The gap in r²SCAN is typically 20 to 30% too narrow, by our tests."], "caution": "Some of these results are doubtful; see the notes after them.", "values": {"sites": {"Sr": {"Vzz_1e21_V_per_m2": -7.83, "asymmetry": 0.18, "isotope": "87Sr", "quadrupole_coupling_size_MHz": 57.7, "highest_NQR_line_MHz": 9.6}, "Zn": {"Vzz_1e21_V_per_m2": -4.95, "asymmetry": 0.48, "Vzz_axis": "at 26° to its shortest bond (to O)", "isotope": "67Zn", "quadrupole_coupling_size_MHz": 14.6, "highest_NQR_line_MHz": 4.21}, "O": {"Vzz_1e21_V_per_m2": 6.7, "asymmetry": 0.32, "isotope": "17O", "quadrupole_coupling_size_MHz": 4.15, "highest_NQR_line_MHz": 1.22}, "Se": {"Vzz_1e21_V_per_m2": 13.8, "asymmetry": 0.83}}}, "structure": {"cell": {"a": 6.043, "b": 6.931, "c": 7.758}, "sites": [["Sr", "4a", 0.0987, 0.0144, 0.157], ["Zn", "4a", 0.0831, 0.6687, 0.8957], ["O", "4a", 0.1266, 0.2145, 0.4147], ["Se", "4a", 0.1096, 0.3177, 0.8547]], "relaxed_in": "r²SCAN", "starting_structure": "a calculated one from the Open Quantum Materials Database"}, "ground_state": {"method": "r²SCAN", "program": "dft", "energy_above_hull_meV_per_atom": 53, "magnetic_order": "none"}, "notes_on_the_results": {"notes": ["Where the asymmetry is near 1, Vzz's sign and axis say little.", "The remaining notes are on the crystal's structure and ground state.", "Another structure of this formula, one from OQMD in space group P6_3mc, lies 53 meV per atom below the crystal."]}, "run_times": {"this_property": ["r²SCAN single point with electric field gradients (16 atoms, 120 k-points): 70 s on 4 vCPUs (Intel Xeon)."]}}